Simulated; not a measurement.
{"formula": "Ce7Ni3", "space_group": "P6_3mc", "property": "relaxed structure and ground state", "method": {"name": "BLYP", "program": "dft", "in_general": "The crystal is relaxed with density functional theory in a plane-wave PAW code, using BLYP, a GGA functional, with spin. DFT starts from a learned potential's guess (PET-MAD or PET-OMat) where that lies near the starting structure, and from the starting structure too where the guess goes far. A few collinear magnetic orders are tried wherever a moment survives, and the relaxation keeps the starting symmetry unless such an order lowers it. All this is at 0 K, for perfectly ordered crystals, without zero-point energy, spin–orbit coupling, a Hubbard U or long-range dispersion forces."}, "notes": ["Ce's 4f electrons are in the valence. Functionals often place such levels poorly, and we haven't tested BLYP on them."], "values": {"volume_Å3_per_atom": 26.35, "density_g_per_cm3": 7.29, "formation_energy_eV_per_atom": -0.278, "band_gap_eV": 0.0, "magnetic_order": "ferromagnetic", "net_spin_moment_μB_per_formula_unit": 4.35, "largest_atomic_spin_moment_μB": 0.6}, "structure": {"cell": {"a": 9.905, "c": 6.201}, "sites": [["Ce", "2b", "1/3", "2/3", 0], ["Ce", "6c", 0.1282, 0.8718, 0.1794], ["Ce", "6c", 0.4585, 0.5415, 0.4901], ["Ni", "6c", 0.1863, 0.8137, 0.7435]], "relaxed_in": "BLYP", "starting_structure": "a measured one from the Crystallography Open Database", "before_relaxation": {"space_group": "P6_3mc", "cell": {"a": 9.92, "c": 6.33}, "sites": [["Ce", "2b", "1/3", "2/3", 0], ["Ce", "6c", 0.125, 0.875, 0.2112], ["Ce", "6c", 0.4609, 0.5391, 0.5123], ["Ni", "6c", 0.1882, 0.8118, 0.7608]]}}, "measured": ["Measured at an unlisted temperature: a = 9.920 Å and c = 6.330 Å (Roof et al., Acta Crystallographica 14, 1084, 1961; COD 2310310). The relaxed volume is 2.3% smaller. In the measured cell, the relaxed fractional coordinates put every atom within 0.14 Å of its measured place. One Ce atom's 3 nearest Ni in the measured crystal lie at a mean of 2.92 Å, and in the relaxed one the same atoms lie at a mean of 2.98 Å. Either the calculation or the measurement may be at fault, since published coordinates are often much less sure than the cell."], "notes_on_the_results": {"notes": ["Relaxed Ce₇Ni₃: space group P6_3mc, 20 atoms in the primitive cell, 26.35 Å³ per atom, 7.29 g/cm³", "Neighbours: Ce1 has 3 Ni at 2.98 Å and 12 Ce at 3.57 to 3.82 Å. Ce2 has 4 Ni (2 at 2.86, 1 at 2.88 and 1 at 3.64 Å) and 11 Ce at 3.63 to 3.81 Å. Ce3 has 4 Ni (2 at 2.83 and 2 at 3.53 Å, the nearest two 101° apart) and 11 Ce at 3.41 to 3.82 Å. Ni has 9 Ce (6 at 2.83 to 2.98 and 3 at 3.53 to 3.64 Å).", "DFT ends in this structure both from the starting structure and from a learned potential's guess.", "Formation energy: −0.278 eV per atom, from fcc Ce (space group Fm-3m) and ferromagnetic fcc Ni (space group Fm-3m).", "Magnetism: undecided, since the lowest states are too close to rank with confidence. One has a net moment of 3.9 μB per formula unit, and the results here are for another, which is ferromagnetic, with a net moment of 4.35 μB per formula unit (μ₀M = 0.192 T). The moments within atomic spheres, whose radii are about 0.4 of each atom's shortest bond and so grow with it, are Ce1 0.52, Ce2 0.47, Ce3 0.60, Ni −0.04 μB. DFT often gives a metal weak moments that the real one lacks, so these may not be real.", "This is the lowest state found from 67 collinear starts. On the structure relaxed from parallel spins, rougher runs with fewer k-points give the states these energies in meV per Ce, by the share of pairs that are opposed: parallel, 0; none of Ce3–Ce3 at 3.41 Å, 1/6 of Ce2–Ce3 at 3.63 Å and 1/3 of Ce2–Ce2 at 3.81 Å, +0.3; none of Ce3–Ce3 at 3.41 Å, 1/3 of Ce2–Ce3 at 3.63 Å and 4/9 of Ce2–Ce2 at 3.81 Å, +0.6; all of Ce3–Ce3 at 3.41 Å, none of Ce2–Ce3 at 3.63 Å and 2/3 of Ce2–Ce2 at 3.81 Å, +1.7. With the full k-points, and relaxed only where that promised a gain, the best other state lies 0.3 meV per Ce higher. The list leaves out further states, from +0.7 up.", "Band gap (BLYP): none, so it is a metal. The density of states at the Fermi level, averaged over about 0.1 eV, is 3.41 per eV per atom. Its spin polarisation is 46%, in favour of the majority spin."]}, "run_times": {"this_calculation": ["BLYP single point, 16 runs (20 atoms): from 37 s (96 k-points, light settings) to 9.8 min (96 k-points, spin-polarised, light settings) on 4 vCPUs, summing to 78 min.", "BLYP single point, 120 runs (20 atoms, spin-polarised): from 1.9 min to 27 min (both of those: 96 k-points, light settings) on 16 vCPUs, summing to 19 h.", "BLYP single point, 16 runs (20 atoms, spin-polarised): from 7.8 min to 31 min (both of those: 96 k-points, light settings) on 32 vCPUs, summing to 4.0 h.", "BLYP relaxation, 6 runs (20 atoms): from 3.5 min (112 k-points, 8 steps) to 10 min (96 k-points, spin-polarised, 4 steps) on 16 vCPUs, summing to 41 min.", "BLYP single point, with its SCF unconverged, 11 runs (20 atoms, 96 k-points, spin-polarised, light settings): 7.7 to 28 min each on 16 vCPUs, summing to 2.5 h.", "BLYP single point with band energies (20 atoms, 200 k-points, bands at 72 k-points, spin-polarised): 8.8 min on 16 vCPUs (Intel Xeon).", "Together these used 482 vCPU-hours."]}}